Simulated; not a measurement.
{"formula": "Sr3Co2IrO9", "space_group": "C2", "property": "altermagnetism and spin splitting", "method": {"name": "r²SCAN+U (U = 2.3 eV on Co)", "program": "dft", "known_error": "Its classing of a given order agreed with a second analysis for all 137 antiferromagnets in our tests, so it is as sure as the calculated order and structure."}, "notes": ["These values belong to the calculated collinear order, which may well not be the real one, and another order would have others.", "The values leave out spin–orbit coupling.", "The remaining notes are on the crystal's structure and ground state.", "The magnetic orders were compared without spin–orbit coupling, which is strong on Ir, and can change which is lowest.", "r²SCAN+U can choose the wrong magnetic order, or give one to a crystal that really has none.", "With a U, an order of the d orbitals can distort a crystal far more than it really does."], "caution": "The crystal's structure or ground state is in some doubt; see the notes after the results.", "structure": {"cell": {"a": 9.669, "b": 5.518, "c": 6.781, "beta": 90.81}, "sites": [["Sr", "2a", 0, 0, 0], ["Sr", "4c", 0.1659, 0.4996, 0.3285], ["Co", "4c", 0.1666, 0.5018, 0.8509], ["Ir", "2b", 0, 0.0023, 0.5], ["O", "2a", 0, 0.4862, 0], ["O", "4c", 0.0831, 0.7583, 0.6638], ["O", "4c", 0.0864, 0.2526, 0.6593], ["O", "4c", 0.1597, 0.9996, 0.3349], ["O", "4c", 0.2464, 0.232, 0.0024]], "relaxed_in": "r²SCAN+U (U = 2.3 eV on Co)", "starting_structure": "a calculated one from the Alexandria database"}, "values": {"is_altermagnet": false, "largest_spin_moment_within_a_sphere_μB": 2.82}, "ground_state": {"method": "r²SCAN+U", "program": "dft", "energy_above_hull_meV_per_atom": 20, "magnetic_order": "antiferromagnetic", "kind_of_order_is_decided_in_this_method": false}, "notes_on_the_results": {"notes": ["In the calculated order, spins are opposed in all of the Co–Co pairs at 3.77 Å and in all at 3.83 Å. The real crystal's pattern can be another.", "It isn't an altermagnet, since a translation takes one spin's atoms to the other's, which makes the two spins' bands the same at every k-point. None of the orders that were searched is one.", "The remaining notes are on the crystal's structure and ground state.", "The crystal's relaxation began in space group P-3m1 with 15 atoms in the primitive cell, and didn't keep that symmetry.", "The crystal has moments on Ir, which has no U, and in our tests on such compounds the gap in r²SCAN+U was typically a third of HSE06's."]}}